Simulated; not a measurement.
{"formula": "Ba2YbSbO6", "space_group": "Fm-3m", "property": "relaxed structure and formation energy", "method": {"name": "r²SCAN", "program": "dft", "known_error": "On oxides and halides in our tests, it missed measured formation enthalpies by 0.07 eV per atom and volumes by 1% on average."}, "notes": ["A learned potential took the relaxation's first steps, and DFT finished it. No distortion of lower symmetry was looked for, except any that an order of spins or orbitals brings, so the crystal may be unstable against one.", "The values with spin–orbit coupling rest on a further run, with no atom moved and the spins started along c. All the others leave it out.", "The hull is built from a list of measured and predicted phases of these elements, in the same method. Most of those were relaxed by a learned potential and then loosely by DFT, which in a few left the potential's cell as it was.", "The formation energy is relative to bcc Ba, fcc Yb, rhombohedral Sb and O₂ molecules.", "Our list of phases has no other structure of this formula, so none was compared.", "r²SCAN binds trivalent Yb too weakly, by about 0.6 eV for each Yb atom beyond its usual error, and divalent YbCl₂ by 0.4, in our tests against measurement. It also puts Yb's filled 4f levels too high, which narrows the gap of a compound of divalent Yb or closes it.", "Beside the open 4f shell of trivalent Ce, Eu or Yb, the gap in r²SCAN usually opens at the 4f levels, and was 4 to 8 times too narrow in our tests on five oxides.", "With spin–orbit coupling a gap in r²SCAN is usually too narrow, so it needn't be nearer the real one than the gap without.", "r²SCAN can choose the wrong magnetic order, or give one to a crystal that really has none."], "caution": "Some of these results are doubtful; see the notes after them.", "structure": {"cell": {"a": 8.38}, "sites": [["Ba", "8c", 0.25, 0.25, 0.25], ["Yb", "4a", 0, 0, 0], ["Sb", "4b", 0.5, 0.5, 0.5], ["O", "24e", 0.2622, 0, 0]], "relaxed_in": "r²SCAN", "before_relaxation": {"source": "a measured one from the Crystallography Open Database", "space_group": "Fm-3m", "cell": {"a": 8.368}, "sites": [["Ba", "8c", 0.25, 0.25, 0.25], ["Yb", "4a", 0, 0, 0], ["Sb", "4b", 0.5, 0.5, 0.5], ["O", "24e", 0.265, 0, 0]]}}, "values": {"formation_energy_eV_per_atom": -2.851, "energy_above_hull_meV_per_atom": 0, "cohesive_energy_eV_per_atom": 5.42, "band_gap_eV": 0.78, "gap_is_direct": false, "least_direct_gap_eV": 0.89, "density_g_per_cm3": 7.51, "volume_Å3_per_atom": 14.71, "magnetic_order": "ferromagnetic", "kind_of_order_is_decided_in_this_method": false, "net_moment_μB_per_formula_unit": 1.0, "formation_energy_with_spin_orbit_eV_per_atom": -2.859, "band_gap_with_spin_orbit_eV": 0.63, "dimensions_of_bonding": 3, "is_polar": false, "nearest_neighbours_Å": {"Sb–O": 1.99, "Yb–O": 2.2, "Ba–O": 2.96}, "neighbours": {"Ba": "12 O at 2.96 Å [BaO₁₂ cuboctahedron]", "Yb": "6 O at 2.20 Å [YbO₆ octahedron]", "Sb": "6 O at 1.99 Å [SbO₆ octahedron]", "O": "1 Sb at 1.99 Å, 1 Yb at 2.20 Å and 4 Ba at 2.96 Å"}, "shortest_distances_of_other_pairs_Å": {"Ba–Yb": 3.63, "Ba–Sb": 3.63}, "lowest_mixture_of_other_formulas": [{"formula": "Ba4Sb2O9", "space_group": "P6_3/m", "share_of_atoms": 0.75, "formation_energy_eV_per_atom": -2.485, "structure_is_by_analogy": true}, {"formula": "Yb2O3", "space_group": "Ia-3", "share_of_atoms": 0.25, "formation_energy_eV_per_atom": -3.469, "structure_is_from": "the Materials Project"}], "energy_above_that_mixture_meV_per_atom": -120}, "measured": ["Measured at an unlisted temperature: a = 8.368 Å (Zeitschrift für anorganische und allgemeine Chemie 510, 194, 1984; COD 1535933). The relaxed volume is 0.4% larger. In the measured cell, the relaxed fractional coordinates put every atom within 0.03 Å of its measured place.", "Measured: volume 14.65 Å³/atom (diffraction)."], "notes_on_the_results": {"notes": ["Through its 12 O, Ba shares faces with 6 Ba, 4 Yb and 4 Sb, and corners with 12 Ba. Through its 6 O, Yb shares faces with 8 Ba, and corners with 6 Sb. Through its 6 O, Sb shares faces with 8 Ba, and corners with 6 Yb.", "The relaxed crystal is itself among the listed phases, one from the Materials Project, and the Materials Project or the COD lists a sample in its space group.", "The magnetic order is undecided, since the lowest states are too close to rank with confidence.", "Both edges of the gap belong to the minority spin. The least direct gap within one spin lies at L."]}, "run_times": {"relaxation_and_ground_state": ["r²SCAN single point, 13 runs: from 5 s (10 atoms, 6×6×6 k-mesh, light settings) to 52 s (10 atoms, 9×9×9 k-mesh, spin-polarised) on 4 vCPUs (AMD EPYC), summing to 5.7 min.", "r²SCAN single point, 5 runs (20 atoms, spin-polarised): from 13 s (108 k-points, light settings) to 2.3 min (147 k-points) on 16 vCPUs (AMD EPYC), summing to 4.8 min.", "r²SCAN relaxation, 5 runs (spin-polarised): from 39 s (10 atoms, 7×7×7 k-mesh, 5 steps) to 3.5 min (20 atoms, 294 k-points, 6 steps) on 16 vCPUs (AMD EPYC), summing to 8.3 min.", "r²SCAN single point with band energies, 2 runs (10 atoms, 7×7×7 k-mesh, spin-polarised): 19 s (bands at 27 k-points) and 21 s (bands at 103 k-points) on 16 vCPUs (AMD EPYC).", "r²SCAN single point with band energies (10 atoms, 108 k-points, bands at 13 k-points, spin-polarised): 33 s on 4 vCPUs (AMD EPYC).", "r²SCAN+SOC single point with band energies, 2 runs (10 atoms, 108 k-points): 5.2 min (bands at 13 k-points) and 5.5 min (with a search for the band edges over many further k-points) on 16 vCPUs (AMD EPYC).", "Together these used 6.9 vCPU-hours."]}}